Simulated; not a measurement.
{"formula": "C5H11NO", "space_group": "P2_1/c", "property": "Bader charges", "method": {"name": "r²SCAN+rVV10, with Bader's analysis of the density", "program": "our DFT code", "known_error": "In our tests on over 100 crystals, our DFT code's and VASP's mean charges of an element differed by 0.01 e in the median, and by about 0.3 e at most, in perchlorates, where our DFT code's match a calculation with all the electrons."}, "notes": ["Sites are numbered by element in the order of the structure's list, and are given only where an element's atoms differ by 0.05 e or more.", "A Bader charge is not an oxidation state: in a salt it's usually smaller, and in an alloy it also counts how the atoms share the space.", "Our own script averages the atoms' charges, and gives any maximum of the density on a bond between two like atoms of a non-metal or metalloid to those atoms.", "The remaining notes are on the crystal's structure and ground state.", "In a crystal of molecules, the gap in r²SCAN+rVV10 was typically 35 to 45% narrower than by G₀W₀ in our tests."], "caution": "The crystal's structure or ground state is in some doubt; see the notes after the results.", "structure": {"cell": {"a": 10.807, "b": 5.643, "c": 9.674, "beta": 104.69}, "sites": [["C", "4e", 0.1023, 0.0159, 0.3433], ["C", "4e", 0.1428, 0.2033, 0.4591], ["C", "4e", 0.2466, 0.1321, 0.934], ["C", "4e", 0.2898, 0.5427, 0.5561], ["C", "4e", 0.3822, 0.7289, 0.5311], ["H", "4e", 0.0269, 0.5969, 0.8638], ["H", "4e", 0.0658, 0.0971, 0.2384], ["H", "4e", 0.0594, 0.1903, 0.9657], ["H", "4e", 0.1829, 0.5966, 0.8371], ["H", "4e", 0.177, 0.1171, 0.5634], ["H", "4e", 0.2105, 0.0355, 0.8336], ["H", "4e", 0.2069, 0.6365, 0.5759], ["H", "4e", 0.3287, 0.2358, 0.9214], ["H", "4e", 0.3334, 0.0504, 0.1561], ["H", "4e", 0.4058, 0.6372, 0.2335], ["H", "4e", 0.4856, 0.4849, 0.1215], ["O", "4e", 0.4119, 0.7561, 0.9151], ["N", "4e", 0.4274, 0.6197, 0.1375]], "relaxed_in": "r²SCAN+rVV10", "starting_structure": "a measured one from the Crystallography Open Database"}, "values": {"mean_charges_e": {"C": 0.32, "H": 0.1, "O": -1.28, "N": -1.37}, "charges_of_unlike_sites_e": {"C1": -0.02, "C2": 0.04, "C3": 0.04, "C4": -0.01, "C5": 1.53, "H1": 0.0, "H2": 0.0, "H3": -0.02, "H4": 0.01, "H5": -0.01, "H6": 0.0, "H7": 0.02, "H8": 0.02, "H9": 0.04, "H10": 0.5, "H11": 0.5}, "mean_basin_volumes_Å3": {"C": 8.0, "H": 6.2, "O": 16.2, "N": 17.1}}, "ground_state": {"method": "r²SCAN+rVV10", "program": "our DFT code", "energy_above_hull_meV_per_atom": 50, "magnetic_order": "none"}, "notes_on_the_results": {"notes": ["The remaining notes are on the crystal's structure and ground state.", "Its volume ends 7% smaller than in the measured structure from which it began. The calculation leaves out thermal and zero-point expansion.", "Learned potentials relaxed some other structures of this formula and put them higher, and DFT didn't calculate them, so one may still be lower."]}, "run_times": {"this_property": ["Our DFT code, r²SCAN+rVV10 single point with Bader charges (72 atoms, 72 k-points): 44 s on 16 vCPUs (Intel Xeon)."]}}